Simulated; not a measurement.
{"fragment": "Zr(MeCp)2(CH3)", "formula": "ZrC13H17", "abbreviations": {"MeCp": "methylcyclopentadienyl, C6H7"}, "face": "D0₂₃-ZrAl₃(110)", "about": "Part of a network of reactions for the thermal atomic layer deposition of ZrAl3 on itself. The slab was cut from the crystal at rev-vdW-DF2's lattice (a = 4.007, c = 17.296 Å), and is 8.6 Å thick, with its lowest 57% of atoms held and Al outermost. In rev-vdW-DF2 it had the lowest surface energy of 26 endings of 5 low-index faces that aren't polar, each in its smallest cell, at chemical potentials midway between those of the film's equilibria with its two neighbouring solids. In rev-vdW-DF2's tests of this slab with Cl, CO and an adatom, a finer k-mesh than the energies' moved an energy of adsorption by up to 0.03 eV (1.9%), a wider cell (where the site was the same) by 0.01 eV (0.7%), and more held layers by 0.05 eV (3.6%), where the percentages are of those energies' mean size. The film is taken to be this form of the crystal, though it may grow in another, or be amorphous.", "method": "Plane-wave PAW DFT. rev-vdW-DF2 made the structures and vibrations, from starts that learned potentials proposed, and r²SCAN+rVV10, optB88-vdW and RPBE are single points on those structures. optB88-vdW is close kin to rev-vdW-DF2, so their agreement shows little, and RPBE has no dispersion, so it binds large fragments too weakly. A star marks what is adsorbed. Each fragment is alone in its cell on a clean face, where a film that grows is crowded and rough. Energies are electronic, with no zero-point energy unless they say so. The slab is Al110Zr30, with its lowest 80 atoms held, in a cell of 2.45 nm² by 27.5 Å, with a dipole correction. Its k-mesh is 2×2 shifted for structures and 2×2 shifted for energies, which are extrapolated from a Gaussian smearing of 0.2 eV. Each energy had a search for lower electronic states. rev-vdW-DF2's also tested for a magnet, and the other methods have spin only where it found one. Free molecules and solids were relaxed in rev-vdW-DF2 too, in cells and meshes of their own, and each method has one cutoff for them and the slab. Atoms count as bonded within 1.22 times the sum of their covalent radii plus 0.1 Å, and hollows of different stacking aren't told apart. Wavenumbers are with the slab held still, so by the reduced mass the stretch of a bond to one of its atoms is too low, by up to about half where that atom is much the lighter.", "search": "The learned potential PET-MAD relaxed 112 starts, which were made by docking it at random sites. It then tried 96 changes to the lowest. Another learned potential relaxed 144 more starts. DFT relaxed 4 of the proposed structures.", "known_errors": ["Against 9 binding energies of H, O and small molecules on Ru, Rh and Ir, derived from measurements, the mean absolute error was 0.33 eV (29% of the mean size) in rev-vdW-DF2, 0.49 (43%) in r²SCAN+rVV10, 0.33 (29%) in optB88-vdW and 0.29 (25%) in RPBE. In rev-vdW-DF2, all of them were too strong. RPBE's error is mostly that of NH₃ and two alkanes, which it binds too weakly or not at all. In rev-vdW-DF2, 7 differences between them of over 0.2 eV (0.61 on average) were 25% off, and 100% had the right sign. So rev-vdW-DF2 missed our pass mark (0.2 eV and 25%, with differences under 50% off and 85% right in sign). Trends between faces are barely tested. No measured case had a halogen, a precursor or a large ligand, or was on Mo or a compound.", "In all 26 whole reactions that were checked against tabulated enthalpies (of metal halides, carbonyls and RuO₄), all four methods put the way from the gaseous precursor to the film too far uphill, by a mean 1.6 to 1.9 eV a molecule (47% to 57% of the mean size). Their spread doesn't show this error, and how it's shared among the steps is unknown.", "A random 75 early fragments were searched again, about three times as hard and from another seed. In rev-vdW-DF2 that found a state over 0.1 eV lower (3% of a mean formation energy) in 6 of them, by at most 0.8 eV. The larger ones among them had had about 50 to 65 starts on PET-MAD, where later ones have 112."], "first_starts_that_became_something_else_on_PET-MAD": {"Zr(MeCp)2* + CH3*": 3, "Zr(cyclo[C(CH3)CHCH(CH3)CHCH])(MeCp)*": 1}, "formation_energy_eV": {"reaction": "Zr(solid) + 13 CH4(g) → Zr(MeCp)2(CH3)* + 17.5 H2(g)", "rev-vdW-DF2": 9.9, "r²SCAN+rVV10": 11.31, "optB88-vdW": 9.7, "RPBE": 13.25, "range": "3.55 eV, 32% of their mean size (1.61 eV without RPBE)", "signs": "agree"}, "in_rev-vdW-DF2": {"bonded": "Zr to 2 Al; C to 1 Al", "bonds_to_the_slab_Å": {"Zr1–Al(s)": [2.94, 3.18], "C2–Al(s)": [2.2]}, "own_bonds_Å": {"Zr1–C2": 2.43, "Zr1–H5": 2.11, "Zr1–C10": 2.57, "C6–C10": 1.5, "Zr1–C11": 2.48, "C10–C11": 1.43, "Zr1–C13": 2.46, "C11–C13": 1.43, "Zr1–C15": 2.49, "C13–C15": 1.42, "Zr1–C17": 2.53, "C10–C17": 1.42, "C15–C17": 1.43, "Zr1–C23": 2.54, "C19–C23": 1.5, "Zr1–C24": 2.5, "C23–C24": 1.42, "Zr1–C26": 2.47, "C24–C26": 1.43, "Zr1–C28": 2.49, "C26–C28": 1.42, "Zr1–C30": 2.52, "C23–C30": 1.42, "C28–C30": 1.42}, "bader_charge_e": -0.17, "bader_charges_e": {"Zr1": 1.64, "C2": -0.72, "C6": 0.03, "C10": -0.1, "C11": -0.18, "C13": -0.16, "C15": -0.17, "C17": -0.17, "C19": 0.04, "C23": -0.12, "C24": -0.18, "C26": -0.17, "C28": -0.15, "C30": -0.14}, "work_function_eV": {"clean": 4.21, "with_it": 3.56}, "largest_move_of_a_slab_atom_Å": 0.27, "wavenumbers_cm-1": "33 43 47 58 61 81 85 102 131 148 166 184 192 225 264 285 288 314 327 336 341 346 363 367 382 592 598 604 606 611 625 628 699 768 770 781 791 816 834 837 840 867 869 919 927 961 965 1010 1013 1016 1019 1029 1038 1049 1059 1217 1221 1223 1231 1262 1311 1345 1349 1363 1364 1371 1378 1387 1394 1424 1426 1439 1446 1452 1476 1478 2557 2924 2934 2962 2975 2985 3009 3014 3024 3078 3096 3108 3120 3121 3125 3138 3152", "poses_and_their_eV_above_it_on_the_structures_mesh": [["Zr to 2 Al; C to 1 Al", 0.0], ["Zr to 1 Al; C to 1 Al", 0.61]], "structure_Å": "Zr1 0.00 0.00 2.92; C2 -1.90 1.42 2.38; H3 -1.81 2.51 2.30; H4 -2.97 1.16 2.35; H5 -1.64 1.20 3.47; C6 -3.36 -1.15 3.78; H7 -3.53 -0.27 4.42; H8 -3.94 -1.98 4.20; H9 -3.79 -0.93 2.78; C10 -1.92 -1.52 3.69; C11 -0.94 -1.41 4.72; H12 -1.11 -0.99 5.71; C13 0.26 -2.04 4.27; H14 1.17 -2.16 4.85; C15 0.05 -2.49 2.94; H16 0.75 -3.04 2.31; C17 -1.29 -2.15 2.59; H18 -1.77 -2.35 1.63; C19 3.40 -0.69 3.88; H20 3.27 -1.29 4.79; H21 4.41 -0.23 3.93; H22 3.40 -1.36 3.01; C23 2.36 0.38 3.76; C24 2.16 1.22 2.62; H25 2.74 1.16 1.70; C26 1.16 2.18 2.94; H27 0.79 2.96 2.27; C28 0.74 1.95 4.28; H29 0.00 2.52 4.83; C30 1.48 0.84 4.78; H31 1.38 0.41 5.77; Al(s) 0.94 -0.62 0.20; Al(s) -1.52 0.91 0.27"}, "doubts": ["Some of these results are doubtful; see the notes after them."], "notes_on_the_results": {"doubts": ["In DFT 1 of its 4 starts didn't stay whole, and the lowest of those became Zr(MeCp)2* + CH3*, so this minimum may be a high and short-lived one, whose energy is no guide to how strongly the face binds it."]}, "run_times": ["a search for a fragment's poses with the learned potential PET-MAD (171 atoms): 2,452 s on 16 vCPUs (Intel Xeon).", "relaxations with a learned potential, and not DFT (171 atoms): 58 s on one shared H100.", "rev-vdW-DF2 relaxation of a slab, 5 runs (140 to 171 atoms): 65 to 1,138 s each on 16 vCPUs (AMD EPYC, Intel Xeon).", "rev-vdW-DF2 single point on a slab, with a search for lower electronic states, 3 runs (140 to 171 atoms): 54 to 376 s each on 16 vCPUs (AMD EPYC).", "r²SCAN+rVV10 single point on a slab, with a search for lower electronic states, 2 runs (140 to 171 atoms): 318 to 348 s each on 16 vCPUs (Intel Xeon).", "optB88-vdW single point on a slab, with a search for lower electronic states, 2 runs (140 to 171 atoms): 87 to 94 s each on 16 vCPUs (AMD EPYC, Intel Xeon).", "RPBE single point on a slab, with a search for lower electronic states, 2 runs (140 to 171 atoms): 33 to 58 s each on 16 vCPUs (AMD EPYC).", "rev-vdW-DF2 force constants of an adsorbate by finite differences in the DFT code, 6 runs (171 atoms): 919 to 3,258 s each on 16 vCPUs (AMD EPYC, Intel Xeon)."]}